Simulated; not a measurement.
{"film": "Ir", "face": "Ir(111)", "precursor": "Ir(C2H4)2Cp", "co_reactants": ["chd"], "abbreviations": {"chd": "1,3-cyclohexadiene, C6H8", "CpH": "cyclopentadiene, C5H6", "Cp": "cyclopentadienyl, C5H5", "C6H6": "benzene, C6H6"}, "about": "A calculated cycle of thermal atomic layer deposition (ALD), in growth on one face of the film itself, so it says nothing of nucleation on another material. Its values are calculated, and use a measurement only where they say so. The precursor and the process may never have been tried, and volatility wasn't calculated. * marks an adsorbed species, (g) a gas and (s) a solid. Formulas show which atoms are joined, and no multiple bonds.", "caveat": "In rev-vdW-DF2's tests of this slab with Cl, CO and an adatom, a finer k-mesh than the energies' moved an energy of adsorption by up to 0.02 eV (1.0%), a wider cell (where the site was the same) by 0.05 eV (2.3%), and more held layers by 0.06 eV (2.9%), where the percentages are of those energies' mean size.", "series": ["Thermal ALD on Ir(111) with chd, in which the metal's precursor changes", "Thermal ALD on Ir(111) from Ir(C2H4)2Cp, in which the co-reactant changes", "Thermal ALD from Ir(C2H4)2Cp and chd, in which the film or its face changes"], "conditions": "Ir(C2H4)2Cp at 10 Pa for 2 s, then chd at 100 Pa for 10 s, each followed by 5 s in vacuum.", "method": {"slab": "The slab was cut from the crystal at rev-vdW-DF2's lattice (a = 3.859 Å), and is 11.1 Å thick, with its lowest 67% of atoms held.", "dft": "Plane-wave PAW DFT in our DFT code. Each adsorbed fragment and each step was calculated alone on a slab about 11 to 14 Å wide. Learned potentials proposed poses and paths, and rev-vdW-DF2 gave the structures and the adsorbates' harmonic vibrations. r²SCAN+rVV10, optB88-vdW and RPBE are single points on those. optB88-vdW is close kin to rev-vdW-DF2, so their agreement shows little. RPBE has no dispersion, and can leave a molecule unbound on those structures, which acts as a false barrier to its landing, so its kinetics means little for bulky precursors.", "network": "The steps were listed by rule: the loss of each ligand, the scissions of small fragments, chosen transfers of H and of ligands, and the ways to volatile products. A step outside that list may be faster. A metal complex or silane that any of our cycles doses is taken only in the pose in which it lands, even where a step makes it on the face. Some have a form that is lower by 0.2 to about 2 eV, so such a step can be far too slow. A larger ligand breaks down only by the one or two routes that a rough search with the learned potential PET-MAD found easiest, and takes H in one order. That choice matters: for one Ru precursor, adding other cycles' carbon fragments cut the growth 7 to 600 times, and the precursor's own deposition thousands of times.", "rates": "Harmonic transition-state theory, on the adsorbates' own modes less a saddle's lowest, with those under 50 cm⁻¹ raised to that, and ideal gases with their full entropy. There's no tunnelling, and equivalent paths count once. Diffusion and a molecule's landing in its adsorbed state are assumed to have no barrier. An atom joins or leaves a solid, with no barrier, as a bare adatom. On a flat face a lone one usually lies well above the solid, so the last ligand may leave more easily at a real step or island. A metal atom can also do so with one of the face's O, as at a kink, and in a further run with one halogen. Either can give etching, which may or may not be real. Where DFT's layers of a compound film's own elements, or of Al or Zn, gather into islands, atoms also pass straight between those and the solids, which can speed etching as well as growth, though a step's values are a lone adatom's. Other atoms first have to leave theirs.", "simulation": "Our own mean-field rate equations, with 15 sites a nm² and nothing fitted to measurements, ran from the clean face for up to 100 cycles. Residues can go on building up for thousands, so even a growth that isn't marked as still changing may later fall, or stop. By-products never return, one with a metal, Si or B but no C or H leaves no faster than its vapour pressure in that functional allows (where it isn't also a reactant, and the calculated solids and 100 Pa of O2 can make it up; RPBE's is often many powers of ten above the others', and can give false etching), and the face keeps its structure. In a cycle, residues stay on top and block the face, and a solid that their chemical potentials favour is only noted. The precursor was also run by itself, on the steps that all its cycles on this face share, and once more with its metal's carbides, nitrides, oxides and phosphides free to grow and one atomic layer of the film within reach. Any carbon of its own can also become graphite, with no barrier, in a third such run, and in no other. In those three its own O, and its N except on a nitride, are crowded as its other fragments are. No other solid has a surface of its own, so the model can miss the growth of an oxide that ends a real window. The cycles ended sooner only where they repeated exactly, or were very slow to integrate. Any others are marked as still changing if their deposit varied by over 5% plus 0.005 atoms a nm² in the last 30, unless they swing. A swing's mean can depend on the time steps. Bare foreign adatoms that are under 1e-20 a site name no solid, unless the face also holds islands of them, or bare carbon chains.", "crowding": "A fragment's binding weakens as in DFT's layers of it, or of one with the same two or more atoms other than H, and steeply beyond the densest, which a small cell can make too sharp for a large ligand. Any other, and NH3, is raised by the layer's spreading pressure times its van der Waals footprint, and if it's volatile by at most its binding. Any attraction in DFT's layers is left out, unless single atoms gather into islands. A gas with a calculated vapour pressure counts as volatile above 1e-4 Pa, a sharp switch that can itself start or stop the growth. Only this cycle's own layers lend their curves, so another cycle on this face may crowd the same fragment differently. A molecule that may lie on top of the layer takes almost no room, so one that evaporates slowly can pile up past a layer. A metal complex's saddle is raised as its reactants are, and any other by the mean of its two sides. There are no hydrogen bonds between unlike species, so NH3 and H2O are hindered too much. In 5678 of our rev-vdW-DF2 calculations of a fragment or a saddle in a layer of another, made after this rule was chosen, the mean rise was 0.52 eV, and 0.80 eV by this rule, whose mean error was 0.50 eV (77% of the rises' mean size). 40% of those layers were of O, CO, Cl or F, and 75% on pure metals. A full layer can jam, since a step's products need their whole size in it, which can give a false lack of growth. Growth can be very sensitive to those sizes: making one residue 7% smaller cut one cycle's a hundredfold, and giving fragments that differ only in H their own sizes, in place of one, moved some onsets by over 200 K, in several functionals alike. The model also assumes that H crowds only H, that bare metal atoms crowd only each other, that a co-reactant's own O, N, halogen, Si, B, Al or Zn species crowd only each other (but for O beside a halide or oxide precursor), and that all the rest crowd each other. In DFT's layers those groups do crowd each other. The assumption stands in for a real layer's defects and for reactions on top of it, so the groups' amounts can add up to more than a real face holds. One further run has a single group. Where a layer was calculated in two cells, and its lone fragment binds more strongly in the wider one than in the narrower, that gain is left out, as is any smaller repulsion."}, "checks_against_measurements": ["This model missed our pass mark against published processes (70% of each outcome right, and temperatures within 50 K, better than guessing their median and 75% in order). So did an earlier version, whose cases guided its changes. It ran at its own doses, on flat faces, and is fitted to no case, but wasn't built blind to any. Growth counted, self-limited or not, at any temperature that the paper tried, unless one foreign solid stayed favoured. The figures are rev-vdW-DF2's. Its new cases are too few for a pass. Of 6 processes that grew the metal, it grew it in 3, but all of those are just old cases with one more dose. In 6 that grew an oxide or a nitride, it grew no metal, but nothing else either. For 7 precursors, its temperatures of decomposition were a mean 219 K from the published ones (42% of the absolute temperature; +162 K with its sign), or 120 K (23%; +40 K) if their carbon can become graphite, against 85 K for guessing their median. Many of the published ones are only upper bounds, and one is disputed. On the old cases, which are no test of the changes, it grew the metal in 19 of the 24 that did (RPBE in 4, and rev-vdW-DF2 in 2 if every adsorbate crowds every other), and wrongly in 3 of the 11 that didn't. It was off by 78 K (16%; +58 K) in 18 lowest reported temperatures of growth, against 47 K for guessing, and by 267 K (50%; +255 K) in 8 of decomposition, or 126 K (24%; +37 K) with graphite, against 86 K. Temperatures outside 50 to 650 °C count as those ends, and without graphite 9 of the 15 precursors didn't decompose below 650 °C. Most of the processes that grew the metal burn the ligands of Ru, Rh or Ir, and none confirms the model's growth from a chloride, or of a silicide or an aluminide.", "Against the tabulated enthalpies of 26 whole reactions of 12 precursors (halides, carbonyls and RuO₄), for each molecule of precursor, the mean absolute error was 1.57 eV (47% of the mean size) in rev-vdW-DF2, 1.59 (47%) in r²SCAN+rVV10, 1.94 (57%) in optB88-vdW and 1.76 (52%) in RPBE. Every one was too far uphill in every method, so the methods' spread doesn't show this error. VASP repeated three of them in all but RPBE, and was a further 0.05 to 0.36 eV uphill (2% to 13% of the error). In rev-vdW-DF2, 93 differences between them of over 0.3 eV (5.1 on average) were 15% off, and 95% had the right sign. So rev-vdW-DF2 missed our pass mark (0.5 eV and 15%). For 3 that burn two precursors' ligands, the mean absolute error was 5.53 eV (8.9% of the mean size) in rev-vdW-DF2, 4.46 (7.1%) in r²SCAN+rVV10, 5.67 (9.1%) in optB88-vdW and 4.88 (7.8%) in RPBE. So rev-vdW-DF2 missed our pass mark (the same).", "Against 15 barriers of small molecules on Ru, Rh, Ir and NiAl, derived from measurements (three are those of functionals that match molecular beams, one of them RPBE), the mean absolute error was 0.41 eV (46% of the mean size) in rev-vdW-DF2, 0.50 (55%) in r²SCAN+rVV10, 0.35 (39%) in optB88-vdW and 0.16 (18%) in RPBE. On average rev-vdW-DF2 put the 7 from the gas 0.56 eV (77%) too low, the 5 splittings on the surface 0.29 eV (31%) too low and the 3 recombinations 0.28 eV (22%) too high. In rev-vdW-DF2, 29 differences between them of over 0.2 eV (0.87 on average) were 58% off, and 86% had the right sign. So rev-vdW-DF2 missed our pass mark (0.2 eV and 25%, with differences under 50% off and 85% right in sign). RPBE met it. Trends between faces are barely tested. No measured case had a halogen, a precursor or a large ligand, or was on Mo or a silicide.", "Against 9 binding energies of H, O and small molecules on Ru, Rh and Ir, derived from measurements, the mean absolute error was 0.33 eV (29% of the mean size) in rev-vdW-DF2, 0.49 (43%) in r²SCAN+rVV10, 0.33 (29%) in optB88-vdW and 0.29 (25%) in RPBE. In rev-vdW-DF2, all of them were too strong. RPBE's error is mostly that of NH₃ and two alkanes, which it binds too weakly or not at all. In rev-vdW-DF2, 7 differences between them of over 0.2 eV (0.61 on average) were 25% off, and 100% had the right sign. So rev-vdW-DF2 missed our pass mark (0.2 eV and 25%, with differences under 50% off and 85% right in sign). Trends between faces are barely tested. No measured case had a halogen, a precursor or a large ligand, or was on Mo or a compound."], "this_network": {"fragments": 62, "steps": {"with a saddle": 75, "with no saddle on their lowest proposed path": 1, "with an estimated top": 4}, "layers": 9}, "how_steps_are_given": "Each functional's list is the reaction energy and the barrier (electronic, in eV), and log10 of the rate constant per second at 200, 300 and 400 °C. All are for the bare face, and count from reactants that lie apart, so crowding changes them. A rate is the constant times each reactant's coverage, and a landing's is for one site at its dose's pressure. The bonds and the prefactor are rev-vdW-DF2's, and the prefactor goes with the electronic barrier at 300 °C. The lists of fastest steps rank only scissions, chosen transfers and desorption, and not additions or most other reverse steps, which may be faster.", "cycle": {"simulation": "rev-vdW-DF2's at 400 °C", "outcome": "no growth of Ir, with solid C favoured", "route": "A closed route for one unit of film, which doesn't run at any useful rate. It's pieced together from the commonest steps in any of that simulation's cycles, with a preference for taking up a co-reactant and for ordinary by-products.", "net": {"reaction": "Ir(C2H4)2Cp(g) + 5/6 chd(g) → Ir(s) + 25/18 C6H6(g) + 17/6 C2H4(g)", "electronic energy, and free energy at 200, 300 and 400 °C with each gas at 1 bar, in eV": {"rev-vdW-DF2": [-0.74, -2.61, -2.97, -3.32], "r²SCAN+rVV10": [-0.59, -2.46, -2.82, -3.18], "optB88-vdW": [-0.89, -2.76, -3.12, -3.47], "RPBE": [-1.15, -3.01, -3.37, -3.73]}, "agreement": "The functionals agree on the sign at 300 °C, where they differ by up to 0.55 eV, or 18% of its mean size.", "by_other_methods": {"about": "Enthalpy at 298 K, partly from measurement. The gases and the solid's free atoms are in each method, in Gaussians, with rev-vdW-DF2's vibrations. The atoms condense by their elements' measured enthalpies of sublimation (CRC Handbook, 2000), and a compound forms from its elements in rev-vdW-DF2. It has no spin–orbit coupling, whose lowering of a heavy atom would put deposition further downhill. No rate or simulation uses it. Against the tabulated enthalpies of 12 reductions of gaseous halides and oxides by H₂, the mean absolute error was 0.46 eV (20% of the mean size) in ωB97M-V, 0.55 (23%) in ωB97M(2) and 0.35 (15%) in CCSD(T). So ωB97M-V missed our pass mark (0.5 eV and 15%). On the 26 reactions by which the slabs' methods were checked, the mean absolute error was 0.72 eV (21% of the mean size) in ωB97M-V, 0.85 (25%) in ωB97M(2) and 0.32 (9.4%) in CCSD(T). On the 3 that burn ligands, the mean absolute error was 1.68 eV (2.7% of the mean size) in ωB97M-V, 1.68 (2.7%) in ωB97M(2) and 0.32 (2.1%) in CCSD(T) (on the 1 that gave a value). No scored case had Rh or Ir.", "enthalpy_at_25_°C_eV": {"CCSD(T)": -0.37, "ωB97M-V": -0.61, "ωB97M(2)": 0.21}}}, "doses": [{"dose": "Ir(C2H4)2Cp", "sum": "Ir(C2H4)2Cp(g) → Ir(s) + 5/9 CCHCHCHCC* + 17/6 C2H4(g)", "steps": [{"step": "Ir(C2H4)2Cp(g) → Ir(C2H4)2(Cp)*", "rev-vdW-DF2": [-1.07, 0.0, 3.7, 3.6, 3.6], "r²SCAN+rVV10": [-1.4, 0.0, 3.7, 3.6, 3.6], "optB88-vdW": [-1.12, 0.0, 3.7, 3.6, 3.6], "RPBE": [0.33, 0.33, -5.7, -5.0, -4.4]}, {"step": "Ir(C2H4)2(Cp)* → Ir(cyclo[CCHCHCHCH])(C2H4)2* + H*", "note": "Its lowest proposed path had no saddle. Any further barrier is the height of a pose on that path over the lowest one.", "rev-vdW-DF2": [-2.71, 0.16, 11.9, 12.1, 12.3], "r²SCAN+rVV10": [-3.01, 0.17, 11.8, 12.1, 12.2], "optB88-vdW": [-2.52, 0.18, 11.7, 12.0, 12.1], "RPBE": [-1.62, 0.3, 10.5, 11.0, 11.3], "log10_prefactor": 13.6}, {"step": "Ir(cyclo[CCHCHCHCH])(C2H4)2* → Ir(C2H4)2* + cyclo[CCHCHCHCH]*", "rev-vdW-DF2": [0.58, 0.83, 5.3, 6.8, 7.8], "r²SCAN+rVV10": [0.5, 0.88, 4.7, 6.3, 7.4], "optB88-vdW": [0.6, 0.73, 6.3, 7.6, 8.5], "RPBE": [0.51, 0.69, 6.7, 8.0, 8.9], "bonds_at_the_saddle": "Ir–C 3.17 Å", "log10_prefactor": 14.0}, {"step": "Ir(C2H4)2* → Ir(C2H4)* + C2H4*", "rev-vdW-DF2": [-0.24, 0.26, 10.0, 10.4, 10.7], "r²SCAN+rVV10": [-0.21, 0.28, 9.7, 10.2, 10.5], "optB88-vdW": [-0.24, 0.27, 9.8, 10.3, 10.6], "RPBE": [-0.31, 0.32, 9.4, 9.9, 10.2], "bonds_at_the_saddle": "Ir–C 2.86 Å", "log10_prefactor": 12.7}, {"step": "cyclo[CCHCHCHCH]* → CHCHCHCHC*", "rev-vdW-DF2": [-0.77, 0.88, 4.1, 5.6, 6.8], "r²SCAN+rVV10": [-0.87, 0.86, 4.3, 5.9, 7.0], "optB88-vdW": [-0.73, 0.92, 3.6, 5.3, 6.5], "RPBE": [-0.75, 0.9, 3.9, 5.5, 6.7], "bonds_at_the_saddle": "C–C 2.00 Å", "log10_prefactor": 13.4}, {"step": "CHCHCHCHC* → CCHCHCHC* + H*", "rev-vdW-DF2": [-0.17, 0.52, 9.1, 9.9, 10.5], "r²SCAN+rVV10": [-0.21, 0.49, 9.4, 10.2, 10.7], "optB88-vdW": [-0.2, 0.55, 8.8, 9.7, 10.3], "RPBE": [-0.25, 0.49, 9.4, 10.1, 10.7], "bonds_at_the_saddle": "C–H 1.32 Å", "log10_prefactor": 14.4}, {"step": "CCHCHCHC* → CHCHCHC* + C*", "times": "4/9", "rev-vdW-DF2": [0.59, 1.66, -4.9, -1.9, 0.2], "r²SCAN+rVV10": [0.45, 1.64, -4.8, -1.8, 0.3], "optB88-vdW": [0.71, 1.67, -5.1, -2.1, 0.1], "RPBE": [0.73, 1.72, -5.6, -2.5, -0.3], "bonds_at_the_saddle": "C–C 2.58 Å", "log10_prefactor": 12.6}, {"step": "CHCHCHC* → CCHCHC* + H*", "times": "4/9", "rev-vdW-DF2": [-0.28, 0.32, 11.0, 11.4, 11.7], "r²SCAN+rVV10": [-0.36, 0.27, 11.6, 11.9, 12.1], "optB88-vdW": [-0.21, 0.43, 9.9, 10.5, 11.0], "RPBE": [-0.22, 0.39, 10.3, 10.8, 11.2], "bonds_at_the_saddle": "C–H 1.46 Å", "log10_prefactor": 14.3}, {"step": "CCHCHC* → CHCHC* + C*", "times": "4/9", "rev-vdW-DF2": [0.53, 1.65, -3.9, -0.9, 1.2], "r²SCAN+rVV10": [0.42, 1.69, -4.3, -1.3, 0.9], "optB88-vdW": [0.54, 1.65, -4.0, -0.9, 1.2], "RPBE": [0.57, 1.69, -4.3, -1.2, 0.9], "bonds_at_the_saddle": "C–C 2.13 Å", "log10_prefactor": 13.6}, {"step": "Ir(C2H4)* → Ir* + C2H4*", "rev-vdW-DF2": [0.68, 1.09, 0.6, 2.5, 3.9], "r²SCAN+rVV10": [0.74, 1.11, 0.4, 2.4, 3.8], "optB88-vdW": [0.67, 1.12, 0.3, 2.3, 3.7], "RPBE": [1.04, 1.48, -3.6, -0.9, 1.0], "bonds_at_the_saddle": "Ir–C 2.36 Å", "log10_prefactor": 12.1}, {"step": "CHCHC* → CHC* + CH*", "times": "4/9", "rev-vdW-DF2": [0.0, 1.27, 0.6, 2.9, 4.5], "r²SCAN+rVV10": [-0.08, 1.32, 0.2, 2.5, 4.1], "optB88-vdW": [0.05, 1.3, 0.4, 2.7, 4.3], "RPBE": [0.01, 1.29, 0.5, 2.8, 4.4], "bonds_at_the_saddle": "C–C 2.00 Å", "log10_prefactor": 14.1}, {"step": "CHC* → CH* + C*", "times": "4/9", "rev-vdW-DF2": [-0.72, 0.72, 5.1, 6.4, 7.3], "r²SCAN+rVV10": [-0.79, 0.73, 5.1, 6.4, 7.3], "optB88-vdW": [-0.68, 0.74, 5.0, 6.3, 7.2], "RPBE": [-0.65, 0.76, 4.8, 6.1, 7.1], "bonds_at_the_saddle": "C–C 2.29 Å", "log10_prefactor": 12.8}, {"step": "CCHCHCHC* + C* → CCHCHCHCC*", "times": "5/9", "rev-vdW-DF2": [0.56, 1.46, -2.6, 0.1, 2.0], "r²SCAN+rVV10": [0.75, 1.67, -4.9, -1.8, 0.4], "optB88-vdW": [0.4, 1.4, -1.9, 0.6, 2.5], "RPBE": [0.23, 1.27, -0.5, 1.8, 3.5], "bonds_at_the_saddle": "C–C 1.92 Å", "log10_prefactor": 12.9}, {"step": "C* + H* → CH*", "times": "7/9", "rev-vdW-DF2": [-0.47, 0.63, 6.5, 7.6, 8.4], "r²SCAN+rVV10": [-0.37, 0.68, 6.0, 7.2, 8.1], "optB88-vdW": [-0.5, 0.66, 6.2, 7.3, 8.2], "RPBE": [-0.54, 0.62, 6.6, 7.7, 8.5], "bonds_at_the_saddle": "C–H 1.53 Å", "log10_prefactor": 13.2}, {"step": "2 CH* → C2H2*", "times": "5/6", "rev-vdW-DF2": [0.63, 1.26, -0.6, 1.8, 3.5], "r²SCAN+rVV10": [0.71, 1.31, -1.2, 1.3, 3.0], "optB88-vdW": [0.56, 1.23, -0.3, 2.0, 3.6], "RPBE": [0.58, 1.23, -0.3, 2.0, 3.6], "bonds_at_the_saddle": "C–C 2.33 Å", "log10_prefactor": 12.9}, {"step": "C2H2* + H* → CH2CH*", "times": "5/6", "rev-vdW-DF2": [0.35, 0.67, 5.7, 6.9, 7.8], "r²SCAN+rVV10": [0.48, 0.69, 5.4, 6.7, 7.6], "optB88-vdW": [0.29, 0.71, 5.3, 6.6, 7.5], "RPBE": [0.29, 0.67, 5.7, 6.9, 7.8], "bonds_at_the_saddle": "C–H 1.37 Å", "log10_prefactor": 12.8}, {"step": "CH2CH* + H* → C2H4*", "times": "5/6", "rev-vdW-DF2": [0.17, 0.45, 8.0, 8.8, 9.4], "r²SCAN+rVV10": [0.25, 0.45, 8.0, 8.8, 9.4], "optB88-vdW": [0.08, 0.48, 7.6, 8.5, 9.2], "RPBE": [0.06, 0.45, 8.0, 8.8, 9.4], "bonds_at_the_saddle": "C–H 1.48 Å", "log10_prefactor": 12.7}, {"step": "C2H4* → C2H4(g)", "times": "17/6", "rev-vdW-DF2": [1.39, 1.39, 2.7, 5.1, 6.8], "r²SCAN+rVV10": [1.6, 1.6, 0.4, 3.2, 5.2], "optB88-vdW": [1.35, 1.35, 3.1, 5.5, 7.1], "RPBE": [0.61, 0.61, 11.0, 12.0, 12.7], "log10_prefactor": 17.3}, {"step": "Ir* → Ir(s)", "reaction_energy_eV": {"rev-vdW-DF2": -1.83, "r²SCAN+rVV10": -1.93, "optB88-vdW": -1.73, "RPBE": -1.72}}]}, {"dose": "chd", "sum": "5/6 chd(g) + 5/9 CCHCHCHCC* → 25/18 C6H6(g)", "steps": [{"step": "chd(g) → chd*", "times": "5/6", "rev-vdW-DF2": [-2.53, 0.0, 5.0, 4.9, 4.9], "r²SCAN+rVV10": [-2.96, 0.0, 5.0, 4.9, 4.9], "optB88-vdW": [-2.38, 0.0, 5.0, 4.9, 4.9], "RPBE": [-0.81, 0.0, 5.0, 4.9, 4.9]}, {"step": "chd* → cyclo[CH2CHCHCHCHCH]* + H*", "times": "5/6", "rev-vdW-DF2": [-0.48, 0.44, 9.2, 9.8, 10.3], "r²SCAN+rVV10": [-0.6, 0.4, 9.6, 10.2, 10.6], "optB88-vdW": [-0.42, 0.53, 8.2, 9.0, 9.6], "RPBE": [-0.35, 0.56, 7.9, 8.8, 9.4], "bonds_at_the_saddle": "C–H 1.48 Å", "log10_prefactor": 13.7}, {"step": "cyclo[CH2CHCHCHCHCH]* → C6H6* + H*", "times": "5/6", "rev-vdW-DF2": [-0.47, 0.44, 9.3, 9.9, 10.4], "r²SCAN+rVV10": [-0.54, 0.41, 9.6, 10.2, 10.6], "optB88-vdW": [-0.41, 0.54, 8.2, 9.0, 9.6], "RPBE": [-0.35, 0.55, 8.1, 9.0, 9.6], "bonds_at_the_saddle": "C–H 1.50 Å", "log10_prefactor": 13.8}, {"step": "CCHCHCHCC* + H* → CCHCHCHCHC*", "times": "5/9", "rev-vdW-DF2": [-0.47, 1.11, 1.5, 3.5, 4.9], "r²SCAN+rVV10": [-0.55, 1.19, 0.6, 2.8, 4.3], "optB88-vdW": [-0.34, 1.16, 0.9, 3.0, 4.5], "RPBE": [-0.12, 1.16, 0.9, 3.0, 4.5], "bonds_at_the_saddle": "C–H 1.41 Å", "log10_prefactor": 13.2}, {"step": "CCHCHCHCHC* → cyclo[CCCHCHCHCH]*", "times": "5/9", "rev-vdW-DF2": [0.6, 1.6, -2.3, 0.7, 2.8], "r²SCAN+rVV10": [0.85, 1.89, -5.4, -1.9, 0.7], "optB88-vdW": [0.36, 1.44, -0.6, 2.1, 4.1], "RPBE": [0.09, 1.12, 2.7, 4.9, 6.4], "bonds_at_the_saddle": "C–C 1.85 Å", "log10_prefactor": 14.8}, {"step": "cyclo[CCCHCHCHCH]* + H* → cyclo[CCHCHCHCHCH]*", "times": "5/9", "rev-vdW-DF2": [-0.26, 0.75, 4.1, 5.6, 6.6], "r²SCAN+rVV10": [-0.37, 0.8, 3.6, 5.1, 6.2], "optB88-vdW": [-0.09, 0.75, 4.1, 5.6, 6.6], "RPBE": [0.25, 0.76, 4.0, 5.5, 6.5], "bonds_at_the_saddle": "C–H 1.23 Å", "log10_prefactor": 12.2}, {"step": "cyclo[CCHCHCHCHCH]* + H* → C6H6*", "times": "5/9", "rev-vdW-DF2": [-0.56, 0.64, 6.4, 7.6, 8.4], "r²SCAN+rVV10": [-0.47, 0.69, 5.9, 7.1, 8.0], "optB88-vdW": [-0.62, 0.67, 6.1, 7.3, 8.2], "RPBE": [-0.6, 0.66, 6.2, 7.4, 8.2], "bonds_at_the_saddle": "C–H 1.58 Å", "log10_prefactor": 13.2}, {"step": "C6H6* → C6H6(g)", "times": "25/18", "rev-vdW-DF2": [2.29, 2.29, -6.0, -1.8, 1.1], "r²SCAN+rVV10": [2.73, 2.73, -10.8, -5.8, -2.3], "optB88-vdW": [2.04, 2.04, -3.4, 0.3, 2.9], "RPBE": [0.5, 0.5, 13.0, 13.1, 13.1], "log10_prefactor": 18.3}]}]}, "competing_reactions": {"fastest_steps_of_each_reactant_and_ligand": {"Ir(C2H4)2(Cp)*": [{"step": "Ir(C2H4)2(Cp)* → Ir(cyclo[CCHCHCHCH])(C2H4)2* + H*", "values": "as above"}, {"step": "Ir(C2H4)2(Cp)* → Ir(C2H4)2Cp(g)", "rev-vdW-DF2": [1.07, 1.07, 7.5, 9.4, 10.7], "r²SCAN+rVV10": [1.4, 1.4, 4.0, 6.5, 8.2], "optB88-vdW": [1.12, 1.12, 6.9, 8.9, 10.3], "RPBE": [-0.33, 0.0, 13.0, 13.1, 13.1], "log10_prefactor": 18.8}, {"step": "Ir(C2H4)2(Cp)* → Ir(C2H4)2* + (Cp)*", "note": "Its top isn't a converged saddle, but is held where a learned potential's was.", "rev-vdW-DF2": [-2.73, 0.56, 8.2, 9.2, 9.9], "r²SCAN+rVV10": [-3.06, 0.61, 7.7, 8.8, 9.5], "optB88-vdW": [-2.58, 0.62, 7.6, 8.7, 9.5], "RPBE": [-1.78, 0.76, 6.1, 7.5, 8.4], "log10_prefactor": 14.1}], "chd*": [{"step": "chd* → cyclo[CH2CHCHCHCHCH]* + H*", "values": "as above"}, {"step": "chd* → chd(g)", "rev-vdW-DF2": [2.53, 2.53, -7.9, -3.2, 0.0], "r²SCAN+rVV10": [2.96, 2.96, -12.5, -7.0, -3.3], "optB88-vdW": [2.38, 2.38, -6.3, -1.9, 1.1], "RPBE": [0.81, 0.81, 10.5, 11.9, 12.9], "log10_prefactor": 19.0}], "C2H4*": [{"step": "C2H4* → CH2CH* + H*", "rev-vdW-DF2": [-0.17, 0.28, 10.9, 11.2, 11.4], "r²SCAN+rVV10": [-0.25, 0.2, 11.7, 11.8, 12.0], "optB88-vdW": [-0.08, 0.4, 9.6, 10.1, 10.5], "RPBE": [-0.06, 0.39, 9.7, 10.2, 10.6], "bonds_at_the_saddle": "C–H 1.48 Å", "log10_prefactor": 13.6}, {"step": "C2H4* → C2H4(g)", "values": "as above"}, {"step": "C2H4* → 2 CH2*", "rev-vdW-DF2": [0.34, 1.45, -1.7, 0.9, 2.8], "r²SCAN+rVV10": [0.27, 1.45, -1.7, 0.9, 2.8], "optB88-vdW": [0.41, 1.52, -2.4, 0.4, 2.3], "RPBE": [0.42, 1.54, -2.6, 0.2, 2.1], "bonds_at_the_saddle": "C–C 2.07 Å", "log10_prefactor": 13.7}], "(Cp)*": [{"step": "(Cp)* → cyclo[CCHCHCHCH]* + H*", "rev-vdW-DF2": [0.6, 1.15, 2.8, 4.7, 6.0], "r²SCAN+rVV10": [0.56, 1.15, 2.8, 4.7, 6.0], "optB88-vdW": [0.66, 1.21, 2.1, 4.1, 5.6], "RPBE": [0.68, 1.21, 2.2, 4.2, 5.6], "bonds_at_the_saddle": "C–H 1.57 Å", "log10_prefactor": 14.8}, {"step": "(Cp)* → CHCHCHCHCH*", "rev-vdW-DF2": [0.11, 1.13, 1.6, 3.7, 5.1], "r²SCAN+rVV10": [0.09, 1.17, 1.3, 3.4, 4.8], "optB88-vdW": [0.15, 1.19, 1.0, 3.2, 4.7], "RPBE": [0.19, 1.21, 0.9, 3.0, 4.5], "bonds_at_the_saddle": "C–C 2.02 Å", "log10_prefactor": 13.6}]}, "the_precursor_alone": {"about": "One dose and purge of the precursor on the clean face at 400 °C, in rev-vdW-DF2's simulation.", "gases_given_off_less_taken_up_per_nm2": {"H2(g)": 7.0, "Ir(C2H4)2Cp(g)": -1.9, "C2H4(g)": 0.46}, "left_on_each_nm2": {"CCHCHC*": 2.9, "CCHCHCHC*": 0.77, "C*": 0.15}, "one_of_its_routes": "Ir(C2H4)2Cp(g) → Ir(s) + CCHCHCHC* + 2 C2H4(g) + H2(g)", "steps": [{"step": "Ir(C2H4)2Cp(g) → Ir(C2H4)2(Cp)*", "values": "as above"}, {"step": "Ir(C2H4)2(Cp)* → Ir(cyclo[CCHCHCHCH])(C2H4)2* + H*", "values": "as above"}, {"step": "Ir(cyclo[CCHCHCHCH])(C2H4)2* → Ir(C2H4)2* + cyclo[CCHCHCHCH]*", "values": "as above"}, {"step": "Ir(C2H4)2* → Ir(C2H4)* + C2H4*", "values": "as above"}, {"step": "cyclo[CCHCHCHCH]* → CHCHCHCHC*", "values": "as above"}, {"step": "CHCHCHCHC* → CCHCHCHC* + H*", "values": "as above"}, {"step": "Ir(C2H4)* → Ir* + C2H4*", "values": "as above"}, {"step": "C2H4* → C2H4(g)", "times": "2", "values": "as above"}, {"step": "2 H* → H2*", "rev-vdW-DF2": [0.96, 1.01, 4.0, 6.0, 7.3], "r²SCAN+rVV10": [1.18, 1.19, 2.2, 4.4, 6.0], "optB88-vdW": [0.88, 0.95, 4.7, 6.5, 7.8], "RPBE": [0.77, 0.93, 4.9, 6.7, 7.9], "bonds_at_the_saddle": "H–H 0.76 Å", "log10_prefactor": 14.9}, {"step": "H2* → H2(g)", "rev-vdW-DF2": [0.05, 0.05, 11.1, 11.0, 11.0], "r²SCAN+rVV10": [0.06, 0.06, 11.0, 10.9, 10.9], "optB88-vdW": [0.06, 0.06, 11.0, 10.9, 10.9], "RPBE": [-0.02, 0.0, 11.8, 11.6, 11.5], "log10_prefactor": 11.4}, {"step": "Ir* → Ir(s)", "values": "as above"}]}, "by_thermodynamics": {"about": "Each reactant's most favourable overall reaction by itself or with the film, whatever its rate, among the calculated solids and this network's gases, by rev-vdW-DF2's free energy at 300 °C.", "Ir(C2H4)2Cp": {"reaction": "Ir(C2H4)2Cp(g) → Ir(s) + 23/4 C(s) + 13/4 CH4(g)", "electronic energy, and free energy at 200, 300 and 400 °C with each gas at 1 bar, in eV": {"rev-vdW-DF2": [-5.13, -6.44, -6.68, -6.92], "r²SCAN+rVV10": [-5.27, -6.58, -6.82, -7.06], "optB88-vdW": [-5.21, -6.52, -6.77, -7.0], "RPBE": [-4.32, -5.63, -5.88, -6.11]}, "agreement": "The functionals agree on the sign at 300 °C, where they differ by up to 0.94 eV, or 14% of its mean size."}, "chd": {"reaction": "chd(g) → 4 C(s) + 2 CH4(g)", "electronic energy, and free energy at 200, 300 and 400 °C with each gas at 1 bar, in eV": {"rev-vdW-DF2": [-2.61, -3.19, -3.29, -3.38], "r²SCAN+rVV10": [-2.76, -3.33, -3.44, -3.53], "optB88-vdW": [-2.65, -3.22, -3.32, -3.42], "RPBE": [-2.14, -2.71, -2.81, -2.91]}, "agreement": "The functionals agree on the sign at 300 °C, where they differ by up to 0.63 eV, or 20% of its mean size."}}, "decomposition_in_the_gas": {"method": "Single points in Gaussian bases in our DFT code, on PBE0-D3(BJ) structures, for the single steps that a search with the learned potential OrbMol-v2 found likeliest. Saddles have transition-state theory's rates, and bonds that break without one a ceiling, from rejoining at every collision. The rates are for 10 Pa of the vapour in 100 Pa of N2, and are forward ones alone, so less is lost where the products rejoin. Surfaces, chains and routes of several steps aren't counted, and can be far faster. Against 5 measured rates of silanes' and aluminium alkyls' eliminations at high pressure, the rates were off by a mean factor of 18.1 in ωB97M-V, 19.8 in PBE0-D3(BJ) and 86.0 in r²SCAN-D4. As free-energy barriers, in ωB97M-V, 8 differences between them of over 0.2 eV (0.68 on average) were 29% off, and 100% had the right sign. So ωB97M-V missed our pass mark (tenfold, with differences under 50% off and 85% right in sign). No transition metal's rate was checked, nor the slowing at low pressure. These rates aren't in the simulation.", "Ir(C2H4)2Cp": {"fastest_at_400_°C": "Ir(C2H4)2Cp → Ir(C2H4)Cp + C2H4", "log10 of a ceiling on the calculated channels' forward rate per second at 200, 300 and 400 °C": {"ωB97M-V": [-3.6, 0.2, 2.9], "PBE0-D3(BJ)": [-4.6, -0.6, 2.2], "r²SCAN-D4": [-4.5, -0.5, 2.4], "ωB97M(2)": [-5.3, -1.1, 1.8], "CCSD(T)": [-4.0, -0.1, 2.7]}}, "chd": {"fastest_at_400_°C": "chd → cyclo[CH2CHCHCHCHCH] + H", "doubts": ["A molecule with a ring or a multiple bond often falls apart fastest by a shift of hydrogen, a retro-ene step or its ring's opening, which the total lacks."], "log10 of a ceiling on the calculated channels' forward rate per second at 200, 300 and 400 °C": {"ωB97M-V": [-17.9, -11.9, -7.6], "PBE0-D3(BJ)": [-15.8, -10.2, -6.2], "r²SCAN-D4": [-14.8, -9.3, -5.4], "ωB97M(2)": [-18.4, -12.3, -7.9], "CCSD(T)": [-18.5, -12.3, -8.0]}}}}, "simulated_growth": {"about": "Simulated every 25 °C. Growth is the metal's atoms a nm² in the last cycle, and counts from 0.15. It's unlimited, as in chemical vapour deposition, if it's over 30 or if a dose of the precursor by itself still deposits over a quarter as much after 200 to 1,900 s of it, on the shared steps, which lack any traps or routes that this cycle's add. That deposit may then still be changing, by tenfold or more. What one reactant deposits otherwise is named at about that share, and etching is a net loss of the metal. Such rates assume an endless supply of gas. Self-limited growth needn't be saturated, since the cycle may clear the residues that stop a reactant by itself. A window is where growth is self-limited, the metal's share of the deposit is within 9 at.% of the film's, the precursor doesn't go on depositing with its residues, and no foreign solid is named. One is named only if it's favoured at the end of every dose (in unlimited growth, of the precursor's), among the elements and the incomplete set of compounds, nearly all binary, that were calculated. The face also has to hold over one atom a nm² of each of its foreign elements, even if only in whole ligands, so a solid may be favoured within a window too. Of several, the one that gains most for each of its atoms is named, though another may be more stable. Where the cycles swing, and no solid passes that test in all of them, one that passes it in over half of them is named. All four functionals put every checked deposition from a halide, a carbonyl or RuO4 too far uphill, by about half of its enthalpy's mean size, so a lack of growth, or etching, may be false even where they agree.", "doubt": "The precursor's carbon has no sink in the model's main runs, so any that stays shuts the face, and limits the growth by assumption. A lack of deposition by the precursor alone, or a window's upper end, is therefore no sign that it's stable. In the other limit, if its carbon can also become graphite with no barrier, which may be too easy, the precursor alone first goes on depositing at 400 °C in rev-vdW-DF2. Only bare C atoms and chains become graphite, so any other fragments can jam the face, and delay that by over 100 K. At 250 °C in r²SCAN+rVV10 the cycles don't settle, but swing, and their mean is given. Such swings need the model's uniform layer, and may not be real. Whether rev-vdW-DF2 has a window rests on which adsorbates are assumed to crowd each other.", "rev-vdW-DF2": {"outcomes": {"50 to 175 °C": "no growth of Ir", "200 to 650 °C": "no growth of Ir, with solid C favoured"}, "°C": [100, 150, 200, 250, 300, 350, 400], "Ir in a cycle": [0.0069, 0.029, 0.041, 0, 0, 0, 0], "Ir from the precursor alone, with no sink for its carbon": [0, 0.0092, 0.013, 0, 0, 0, 0], "Ir from the precursor alone, if its residues can form solids, and its carbon graphite, with no barrier": [0, 0.0069, 0.0083, 0, 0, 0, 3.0], "still_changing_in_the_last_cycle": "125 to 175 and 225 °C", "earlier_cycles_that_did_grow_where_the_last_doesn't,_if_ten_or_more": {"150 °C": 27, "175 °C": 22, "200 °C": 51, "225 °C": 65, "250 °C": 13}, "C left in broken ligands by its first dose": [9.1, 8.0, 11, 13, 15, 16, 16], "at_400_°C_where_the_cycles_give_no_growth": {"left_on_each_nm2": {"CCHCHCHCC*": 2.5, "CCHCHC*": 1.7}, "most_limiting_step": "None was found within a few cycles, but making CHCHC* → CHC* + CH* ten times faster both ways helps later. Over the last 20 of 200 more cycles the mean growth is 0.00035 with that haste, and 0.00012 without. No other step was followed so long."}}, "r²SCAN+rVV10": {"outcomes": {"50 to 250 °C": "no growth of Ir", "275 °C": "self-limited growth", "300 to 650 °C": "no growth of Ir, with solid C favoured"}, "°C": [100, 150, 200, 250, 300, 350, 400], "Ir in a cycle": [0, 0, 0.031, 0.13, 0, 0, 0], "Ir from the precursor alone, with no sink for its carbon": [0, 0, 0.0091, 0, 0, 0, 0], "Ir from the precursor alone, if its residues can form solids, and its carbon graphite, with no barrier": [0, 0.0053, 0.0053, 0, 0, 0, 0.017], "earlier_cycles_that_did_grow_where_the_last_doesn't,_if_ten_or_more": {"225 °C": 23}, "where_the_layer_swings_from_cycle_to_cycle_so_that_the_last_ones'_mean_is_given": "250 °C", "C left in broken ligands by its first dose": [9.2, 9.1, 9.8, 14, 16, 16, 16], "at_250_°C_where_the_cycles_give_no_growth": {"left_on_each_nm2": {"CCHCHC*": 2.7, "CHCHC*": 0.83, "CCHCHCHCC*": 0.38, "CCHCHCHC*": 0.28}}}, "optB88-vdW": {"outcomes": {"50 to 75 °C": "no growth of Ir", "100 to 150 °C": "no growth of Ir, with solid C favoured", "175 °C": "self-limited growth", "200 °C": "self-limited growth, with solid C favoured", "225 to 625 °C": "no growth of Ir, with solid C favoured", "650 °C": "self-limited growth, with solid C favoured"}, "°C": [100, 150, 200, 250, 300, 350, 400], "Ir in a cycle": [0, 0.021, 0.69, 0, 0, 0, 0], "Ir from the precursor alone, with no sink for its carbon": [0, 0.0074, 0.0082, 0, 0, 0, 0], "Ir from the precursor alone, if its residues can form solids, and its carbon graphite, with no barrier": [0, 0.014, 0.0059, 0, 0, 0, 2.9], "still_changing_in_the_last_cycle": "150 and 225 °C", "earlier_cycles_that_did_grow_where_the_last_doesn't,_if_ten_or_more": {"225 °C": 70}, "C left in broken ligands by its first dose": [8.9, 5.6, 7.0, 14, 15, 15, 16], "at_150_°C_where_the_cycles_give_no_growth": {"left_on_each_nm2": {"CCHCHCHC*": 1.5, "Ir(Cp)*": 1.3, "CCHCHCHCC*": 0.66}, "most_limiting_step": "None was confirmed. Making Ir(Cp)* → Ir* + (Cp)* ten times faster both ways raises the growth a few cycles later from 0.019 to 0.089, the most of 25 tried that pile up no residue, but that gain fades. Over the last 20 of 200 more cycles the mean growth is 0.0011 with that haste, and 0.0032 without. No other step was followed so long."}}, "RPBE": {"outcomes": {"50 to 625 °C": "no growth of Ir", "650 °C": "no growth of Ir, with solid C favoured"}, "°C": [100, 150, 200, 250, 300, 350, 400], "Ir in a cycle": [0, 0, 0, 0, 0, 0, 0], "Ir from the precursor alone, with no sink for its carbon": [0, 0, 0, 0, 0, 0, 0], "Ir from the precursor alone, if its residues can form solids, and its carbon graphite, with no barrier": [0, 0, 0, 0, 0, 0, 0], "C left in broken ligands by its first dose": [0, 0, 0, 0, 0, 0, 0], "at_400_°C_where_the_cycles_give_no_growth": {"left_on_each_nm2": {}, "most_limiting_step": "Ir(C2H4)2(Cp)* → Ir(cyclo[CCHCHCHCH])(C2H4)2* + H*, in the dose and purge of Ir(C2H4)2Cp. Its barrier on the bare face is 0.30 eV. Made ten times faster both ways, it raises the growth a few cycles later from 1.5e-05 to 0.00013, the most of 24 tried that pile up no residue. Over the last 20 of 200 more cycles the mean growth is 0.00012 with that haste, and 1.5e-05 without."}}, "rev-vdW-DF2, if every adsorbate crowds every other": {"50 to 200 °C": "no growth of Ir", "225 to 300 °C": "self-limited growth", "325 °C": "self-limited growth, with solid C favoured", "350 to 625 °C": "no growth of Ir, with solid C favoured", "650 °C": "self-limited growth, with solid C favoured"}}, "one_simulated_cycle": {"about": "Cycle 100 of rev-vdW-DF2's simulation at 400 °C, on each nm². Only the largest amounts are given.", "doses": [{"dose": "Ir(C2H4)2Cp", "gases_given_off_less_taken_up": {}, "left_after_its_purge": {"CCHCHCHCC*": 2.5, "CCHCHC*": 1.7}}, {"dose": "chd", "gases_given_off_less_taken_up": {"chd(g)": -8.0, "C6H6(g)": 8.0, "H2(g)": 8.0}, "left_after_its_purge": {"CCHCHCHCC*": 2.5, "CCHCHC*": 1.7}}]}, "simulated_window_up_to_400_°C": {"rev-vdW-DF2": "none", "r²SCAN+rVV10": "275 °C", "optB88-vdW": "175 °C", "RPBE": "none", "agreement": "The functionals disagree on whether there is one.", "rev-vdW-DF2, if every adsorbate crowds every other": "225 to 300 °C", "what the precursor's own deposition leaves of each window if its carbon can also become graphite with no barrier": {"r²SCAN+rVV10": "275 °C", "optB88-vdW": "175 °C"}, "self-limited growth, without the window's other conditions": {"rev-vdW-DF2": "none", "r²SCAN+rVV10": "275 °C", "optB88-vdW": "175 to 200 °C", "RPBE": "none"}}}